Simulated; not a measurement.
{"property": "local vibrational modes of a defect", "host": "bulk 2H-WS₂", "formula": "WS2", "defect": "N on a site of S paired with Nb on a site of W", "symbol": "N_S–Nb_W", "charge": "0", "space_group_of_the_host": "P6_3/mmc", "series": ["Local modes of N on a site of S paired with another defect, in bulk 2H-WS₂", "Local modes of N_S–Nb_W in bulk 2H-WS₂, by charge", "Local modes of N_S–Nb_W(0) across hosts"], "method": "Every value is calculated by DFT, and not measured, in the plane-wave PAW program VASP 6.6.1, and is in the meta-GGA r²SCAN unless it's under another method's name. The cell has 72 sites, on the measured lattice (Schutte et al., Journal of Solid State Chemistry, 1987, doi:10.1016/0022-4596(87)90057-0), with one mean-value k-point, a cutoff of 500 eV and the PAW files N_GW_new, Nb_sv_GW, S_GW and W_sv_GW. Each run began with a rough one in PBEsol. The form and spin that it starts from were the lowest at this charge in HSE06, in a search of many sites, shapes and spins in our DFT code, on an earlier build, in which this charge is stable for some Fermi levels. That leaves out states whose carrier spreads into the host's bands. Such a search misses a lower form in about 4% of cases. r²SCAN relaxed that start, and moved the light atom (N#1) by ±0.02 Å along three axes. The other force constants began as the perfect supercell's in r²SCAN, with guessed springs for new bonds. Those that a local mode needs were then calculated, by further moves along it, until at least 95% of it lay along calculated moves. That analysis is by our own code. To compare methods, the screened hybrid HSE06 and the GGAs PBEsol and RPBE were each set to relax the defect in that cell, and to move it there along the highest of those modes, up to three (only the highest of a degenerate set), allowing for a small change in their shape. All keep that one lattice. Each method's own would change its values. There is no dispersion term, spin–orbit coupling, temperature or zero-point expansion of the lattice.", "lab_check": "For modes of heavier atoms, r²SCAN passed a check against 45 measured lines in semiconductors, with none in an oxide. It found no mode for one. Its harmonic values of the rest were 2.0% off on average and 9% at worst, and its changes between defects in one host were 8% off, with the right sign in 269 of the 270 that were over 3%. HSE06 was about 2% off, and PBEsol and RPBE 3 to 4% too low. Over both H and heavier atoms, 45 isotope shifts were 4.6% off. Most of the measured lines were read in abstracts, reviews and tables, and no mode in a gap of the host's bands was among them.", "known_error": "In 95 defects in oxides, nitrides and other crystals with wide gaps, a cell of about twice this size changed local modes by 0.5% on average and 2.6% at most, but for one that relaxed otherwise. A 2×2×2 k-mesh changed those of about 120 defects by 0.2% on average and 3% at most. Harder PAW files at 950 eV changed 115 defects' modes by 0.5% on average and 7% at most. Moving every atom changed three defects' by at most 0.2%. A mode near a band's edge can count as local in one cell and not in another, and one can be missed if it's weakly localised, above all in a gap, or if it lies mostly on a displaced neighbour. Under 1,000 cm⁻¹ HSE06's values, which come from its forces, are now and then rough. ", "definitions": "A local mode here lies outside the perfect crystal's phonon bands (over 1% above their top, or in a gap and 2.5% clear of them), and has at least 30% of its kinetic energy on the light atoms and their neighbours. The defect's other atoms may have modes of their own, which are given apart, and only where they were calculated and lie over 2% above the bands. The point group is that of the atoms within about 3 Å of the defect, to 0.05 Å. Modes that it makes degenerate are given as one, at their mean, since the cell's shape and its k-points can split them, and can lower the point group too. Wavenumbers are harmonic unless they're called anharmonic, and are for each element's commonest isotope. Whether a mode shows in infrared absorption or Raman scattering isn't calculated. A light atom's force constants and own wavenumbers are with every other atom held, along its three principal axes, and aren't lines of a spectrum. Its quartiles are those of the wavenumbers among which its kinetic energy along that axis is shared once all atoms move. Inside the host's bands these are rough, since they rest mostly on the perfect crystal's force constants, and are no sharp lines. A small v is a vacancy.", "structure_in_r²SCAN": {"shape": "One N lies 0.57 Å from a 3-fold site of S, with 2 W at 1.99 Å and 1 Nb at 2.04 Å. One Nb lies on a 6-fold site of W, with 1 N at 2.04 Å, 5 S at 2.45 to 2.49 Å and 2 W at 3.03 Å. Those two atoms are 2.04 Å apart.", "point_group": "Cs", "atoms_Å": {"N#1": "0.000 0.000 0.000", "W#2": "1.491 -0.849 -1.001", "W#3": "-1.492 -0.851 -1.002", "Nb#4": "-0.001 1.783 -0.982", "W#5": "-3.178 1.881 -0.957", "W#6": "3.176 1.881 -0.958"}, "largest_force_left_eV/Å": 0.005}, "electrons_in_r²SCAN": {"net_spin_μB": 0, "least_gap_within_one_spin_at_the_k_point_eV": 0.61, "energies_of_other_net_spins_above_it_unrelaxed_eV": {"2 μB": 0.52}}, "top_of_the_host's_phonon_bands_in_r²SCAN": "449 cm⁻¹, from the force constants of a perfect cell of 120 sites. Those lack the long-range field of the longest longitudinal optical waves, which may lie higher, or in a gap. Without that field a gap among the optical bands can also close, and a mode in it then isn't listed.", "local_modes": [{"r²SCAN_wavenumber_cm⁻¹": 634, "degeneracy": 1, "lies": "41% above the host's phonon bands", "shares_of_its_kinetic_energy": {"N#1": 0.92}, "moves_for_a_longest_of_1": {"N#1": "-0.03 0.46 0.89"}, "changes_of_bonds_with_those_moves": {"N#1–W#2": 0.7, "N#1–W#3": 0.66}, "direction_of_N#1's_move": "28° from the c axis", "isotopes_in_r²SCAN": [{"change": "¹⁵N in place of ¹⁴N at N#1", "wavenumber_cm⁻¹": 614, "shift_cm⁻¹": -19.7}], "by_method_cm⁻¹": {"r²SCAN": 634, "HSE06": 646, "PBEsol": 622, "RPBE": 614}, "methods'_range_as_%_of_their_mean": 5.1}, {"r²SCAN_wavenumber_cm⁻¹": 592, "degeneracy": 1, "lies": "32% above the host's phonon bands", "shares_of_its_kinetic_energy": {"N#1": 0.93, "Nb#4": 0.03}, "moves_for_a_longest_of_1": {"N#1": "0.64 -0.69 0.35", "Nb#4": "-0.02 0.06 -0.03"}, "changes_of_bonds_with_those_moves": {"N#1–W#2": -0.61, "N#1–W#3": 0.38, "N#1–Nb#4": 0.84}, "direction_of_N#1's_move": "70° from the c axis", "isotopes_in_r²SCAN": [{"change": "¹⁵N in place of ¹⁴N at N#1", "wavenumber_cm⁻¹": 573, "shift_cm⁻¹": -18.5}], "by_method_cm⁻¹": {"r²SCAN": 592, "HSE06": 598, "PBEsol": 583, "RPBE": 577}, "methods'_range_as_%_of_their_mean": 3.7}, {"r²SCAN_wavenumber_cm⁻¹": 591, "degeneracy": 1, "lies": "32% above the host's phonon bands", "shares_of_its_kinetic_energy": {"N#1": 0.94, "Nb#4": 0.02}, "moves_for_a_longest_of_1": {"N#1": "0.78 0.57 -0.25", "Nb#4": "-0.02 -0.05 0.02"}, "changes_of_bonds_with_those_moves": {"N#1–W#2": -0.49, "N#1–W#3": 0.72, "N#1–Nb#4": -0.68}, "direction_of_N#1's_move": "75° from the c axis", "isotopes_in_r²SCAN": [{"change": "¹⁵N in place of ¹⁴N at N#1", "wavenumber_cm⁻¹": 572, "shift_cm⁻¹": -18.9}], "by_method_cm⁻¹": {"r²SCAN": 591, "HSE06": 590, "PBEsol": 590, "RPBE": 575}, "methods'_range_as_%_of_their_mean": 2.7}, {"r²SCAN_wavenumber_cm⁻¹": 229, "degeneracy": 1, "lies": "in the gap between the host's phonon bands, from 190 to 299 cm⁻¹", "motion": "It's mostly a motion of other atoms, with under a tenth of its kinetic energy on N#1.", "shares_of_its_kinetic_energy": {"Nb#4": 0.47, "W#2": 0.14, "W#3": 0.14, "N#1": 0.02}, "moves_for_a_longest_of_1": {"N#1": "0.00 0.24 -0.52", "W#2": "0.30 -0.26 0.00", "W#3": "-0.30 -0.24 0.00", "Nb#4": "-0.02 1.00 -0.01"}, "changes_of_bonds_with_those_moves": {"N#1–W#2": 0.18, "N#1–W#3": 0.18, "N#1–Nb#4": 0.42}, "isotopes_in_r²SCAN": [{"change": "¹⁵N in place of ¹⁴N at N#1", "wavenumber_cm⁻¹": 229, "shift_cm⁻¹": -0.2}]}, {"r²SCAN_wavenumber_cm⁻¹": 206, "degeneracy": 1, "lies": "in the gap between the host's phonon bands, from 190 to 299 cm⁻¹", "motion": "It's mostly a motion of other atoms, with under a tenth of its kinetic energy on N#1.", "shares_of_its_kinetic_energy": {"Nb#4": 0.43, "W#6": 0.08, "W#5": 0.08, "W#3": 0.03, "W#2": 0.03}, "moves_for_a_longest_of_1": {"W#2": "-0.05 0.17 -0.01", "W#3": "-0.05 -0.19 0.01", "Nb#4": "1.00 0.03 0.00", "W#5": "-0.30 0.00 0.00", "W#6": "-0.31 0.02 0.00"}, "changes_of_bonds_with_those_moves": {"N#1–W#2": -0.14, "N#1–W#3": 0.14}}], "light_atoms_in_r²SCAN": [{"atom": "N#1", "neighbours_Å": {"W#2": 1.986, "W#3": 1.989, "Nb#4": 2.036}, "principal_axes": [{"axis": "-0.03 0.58 0.81", "force_constant_eV/Å²": 19.4, "own_wavenumber_cm⁻¹": 614, "quartiles_cm⁻¹": [630, 630, 630]}, {"axis": "1.00 0.00 0.04", "force_constant_eV/Å²": 17.3, "own_wavenumber_cm⁻¹": 580, "quartiles_cm⁻¹": [590, 590, 590]}, {"axis": "-0.03 -0.81 0.58", "force_constant_eV/Å²": 16.7, "own_wavenumber_cm⁻¹": 570, "quartiles_cm⁻¹": [590, 590, 590]}]}], "bonds_by_method_Å": {"mean from N#1 to W#2 and W#3": {"r²SCAN": 1.987, "HSE06": 1.979, "PBEsol": 1.986, "RPBE": 2.0}}, "host_crystal": {"primitive_cell_Å": ["3.1530 0.0000 0.0000", "-1.5765 2.7306 0.0000", "0.0000 0.0000 12.3230"], "supercell_matrices": {"72 sites": [[-2, 2, 0], [-4, -2, 0], [1, 0, 1]]}}, "run_times": ["r²SCAN relaxation, force constants and local modes, in VASP, in the small cell (72 atoms): 3,638 s on 16 vCPUs (AMD EPYC).", "HSE06 relaxation and displacements, in VASP, in the small cell (72 atoms): 6,711 s on 32 vCPUs (AMD EPYC).", "PBEsol relaxation and displacements, in VASP, in the small cell (72 atoms): 591 s on 16 vCPUs (AMD EPYC).", "RPBE relaxation and displacements, in VASP, in the small cell (72 atoms): 829 s on 16 vCPUs (Intel Xeon).", "r²SCAN single point at another spin, in VASP, in the small cell (72 atoms): 398 s on 16 vCPUs (Intel Xeon)."]}